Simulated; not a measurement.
{"formula": "Y6RhSb2", "space_group": "P-62m", "property": "surface energy and work function", "of": {"face": "(0 0 0 1)", "terminations": ["Y3Rh, with Y3Sb2 at 2.06 Å beneath it as cut", "Y3Sb2, with Y3Rh at 2.06 Å beneath it as cut"]}, "method": {"name": "r²SCAN+rVV10 on a slab", "program": "dft", "known_error": "In our r²SCAN tests on four faces of Fe and Ni, work functions were 0.25 to 1.0 eV too low, and Fe's mean surface energy matched measurement; other magnets' are untested."}, "notes": ["The slab was started in the crystal's magnetic order, and no other was tried at the face.", "The surface stress is rough: in our test on one face of a metal, it went from 0.8 to 1.9 N/m with the mesh and the thickness.", "The moments are sizes, for each element's outermost atoms, however deep those lie. Each is within a sphere whose radius is about 0.4 of its atom's shortest bond, so a change in that bond at the face changes the value by that alone.", "The cut breaks 15.2 Y–Y (3.56 to 3.59 Å), 10.1 Y–Sb (3.25 Å) and 5.1 Y–Rh (2.87 Å) bonds per nm², for the two new faces together.", "The slab's two sides differ, so its energy and stress are their means, and any pair of numbers is in the order of the terminations.", "The slab is bare and stoichiometric. A learned potential (PET-OMat) chose its cut and starting positions, from which r²SCAN+rVV10 relaxed it, with its middle held. A reconstruction may have been missed, and no other thickness was tried.", "The values leave out spin–orbit coupling.", "The remaining notes are on the crystal's structure and ground state.", "r²SCAN+rVV10 can give a metal moments that are too large, or that the real one lacks, and can choose the wrong order."], "structure": {"cell": {"a": 8.263, "c": 4.118}, "sites": [["Y", "3f", 0.403, 0, 0], ["Y", "3g", 0.7587, 0, 0.5], ["Rh", "1a", 0, 0, 0], ["Sb", "2d", "1/3", "2/3", 0.5]], "relaxed_in": "r²SCAN+rVV10", "starting_structure": "a calculated one from the Open Quantum Materials Database", "slab": {"atoms": 27, "thickness_A": 12.4, "surface_cell": {"a": 8.26, "b": 8.26, "gamma": 120.0}}}, "values": {"mean_surface_energy_J_per_m2": 1.29, "work_function_eV": [3.25, 3.32], "mean_tensile_surface_stress_averaged_over_directions_N_per_m": 1.2, "outer_atoms_move_out_from_slab_middle_A": [{"Y": -0.02, "Rh": -0.36}, {"Y": -0.02, "Sb": -0.05}], "moment_within_spheres_of_topmost_atoms_μB": [{"Y": 0.08}, {"Y": 0.07}], "their_moment_within_spheres_in_the_crystal_μB": [{"Y": 0.32}, {"Y": 0.15}]}, "ground_state": {"method": "r²SCAN+rVV10", "program": "dft", "energy_above_hull_meV_per_atom": 9, "magnetic_order": "ferromagnetic"}, "run_times": {"this_property": ["The learned potential PET-OMat, first guess at the structure, which DFT may not use (9 atoms): 10 s on 4 vCPUs (AMD EPYC).", "The learned potential PET-OMat, screening and relaxations of candidate slabs, 3 runs (at most 96 atoms): from 22 s (1 face) to 3.5 min (9 faces) on 16 vCPUs (AMD EPYC), summing to 4.6 min.", "r²SCAN+rVV10 relaxation in a fixed cell, 3 runs (spin-polarised, cell with vacuum): from 2.7 min (18 atoms, 45 k-points, 6 steps) to 4.4 min (27 atoms, 27 k-points, 4 steps) on 16 vCPUs, summing to 11 min.", "r²SCAN+rVV10 single point, 6 runs (spin-polarised): from 74 s (9 atoms, 784 k-points) to 9.2 min (27 atoms, 56 k-points, cell with vacuum) on 16 vCPUs (Intel Xeon), summing to 21 min.", "Together these used 9.6 vCPU-hours.", "These runs were for 3 cuts of its faces together."]}}